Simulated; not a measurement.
{"material": "amorphous SiO₂/largely crystalline HfO₂ with an oxide layer of 50% Pb and 50% Ti", "family": "dipole layers between amorphous silica and largely crystalline hafnia", "design": {"dopant": "Ti", "codopant": "Pb", "share": 50}, "added_cations_1e14_per_cm2": {"Pb": 3.63, "Ti": 3.63}, "method": "Learned potentials made this structure. NEP89 quenched the two films, and PET-MAD relaxed them, and then, with every mass set to 25 u, melted the middle of the stack at 5000 K, held it at 3200 K for 4.5 ps, cooled it to 1400 K in 9 ps and then to 100 K, and relaxed it. r²SCAN at 500 eV (PAW, Γ point, dipole correction) then relaxed it for up to 12 steps, towards 0.12 eV/Å. Atoms tagged 0 stayed where the potentials put them, and those tagged 2 moved as one body. The undoped stacks' and crystalline oxides' values were calculated beforehand in the DFT code, with the same PAW files. A threshold shift is the vacuum step of a blank, which is the same stack with a layer of HfO₂, less this stack's.", "check_against_measurements": "This method missed its check: for six elements, differences between mean shifts were 0.32 V off, where 0.25 was allowed and predicting no change gives 0.44. That supports a large change's direction, and not its size. The other quantities are unchecked. No measured shift was compared for Pb. Measured with Ti alone, in other stacks: about +0.25 V for 1 nm of its oxide (Maeng et al., Applied Physics Letters 96, 082905, 2010).", "limits": "There is no silicon channel, gate metal or fixed charge, and the layer was put at the interface by hand. The potentials have no explicit long-range electrostatics. PET-MAD's energies favour large dipoles more than r²SCAN's do, so it probably exaggerates differences between layers. The slab's free faces can set its gap. The melt's height is fixed by an assumed volume for each oxide, which the added thickness mostly repeats.", "note": "This is one small glass. Its step scatters from glass to glass by 0.6 to 1.2 V, depending on the layer, so only the mean of many is a prediction. A state's shares are as the DFT code divides it among the atoms, and another division would give other shares.", "zero_of_the_shifts": "The blank only adds HfO₂ to HfO₂, which should shift nothing, yet its vacuum step lies 0.26 ± 0.05 V from that of the stack with no layer, for an unknown cause. So the zero of these shifts is unsure by about that much, and those from the blank were mostly more negative than the measured ones.", "threshold_shift_of_all_cells_V": {"mean": -0.456, "standard_error": 0.061, "cells": 127, "mean_from_the_stack_with_no_layer": -0.196}, "r2SCAN": {"vacuum_step_hafnia_less_silica_eV": 0.859, "slab_gap_eV": 2.637, "highest_filled_state_shares": {"O": 0.95, "Si": 0.0, "Hf": 0.05, "Pb": 0.0, "Ti": 0.0}, "lowest_empty_state_shares": {"O": 0.18, "Si": 0.02, "Hf": 0.01, "Pb": 0.01, "Ti": 0.79}, "threshold_shift_V": -2.277, "largest_force_left_eV_per_angstrom": 0.106, "dopants": {"Pb": {"effective_coordination_number": 2.8, "oxygen_bond_angstrom": 2.299, "share_of_its_oxygens_on_Si": 0.6, "share_of_its_oxygens_on_Hf": 0.4}, "Ti": {"effective_coordination_number": 4.74, "oxygen_bond_angstrom": 1.918, "share_of_its_oxygens_on_Si": 0.53, "share_of_its_oxygens_on_Hf": 0.47}}, "Si_O_Si_bridges": 42, "oxygens_on_one_Si": 12, "O_O_bonds": 0}, "structure_from_the_learned_potentials": {"cell_angstrom": [10.5, 10.5, 29.0], "elements": "O O O O O O Si O O O O O Si Si O O Si O O Si O O Si Si O O O Si O Si Si O O O O O Si O O O Si O O Si Si Si O Si Si Si Si Si O O Si Si O O O O O Si O O Si O O O O O O O Hf O Hf Hf O Hf Hf Hf O Hf O O O O O O O Hf Hf O Hf Hf O O O O Hf O O O Hf O O O O Hf O O O O O Hf O O O Hf Hf Hf O Hf O O O Hf Hf O O O O O O O O O O Hf Hf O O O Hf O O O O O O O Pb Pb Pb Pb O O O Ti O Ti O O Ti Ti", "tags": "11011101000011110100001111110101011001101010001011111001111110011000000121112121222212212121211121221121211211122111211112222122112212222121112211111111111111111111", "positions_angstrom": [[10.268, 3.294, 11.085], [3.209, 10.175, 10.284], [5.738, 10.232, 6.148], [4.086, 4.885, 10.17], [2.682, 8.183, 15.805], [4.398, 2.116, 10.282], [6.43, 6.566, 7.376], [1.158, 5.538, 11.17], [1.25, 0.537, 7.261], [0.655, 1.933, 5.141], [3.642, 8.702, 6.586], [6.142, 5.999, 8.898], [6.676, 4.066, 12.573], [4.815, 6.316, 9.804], [10.09, 1.227, 8.892], [5.171, 7.159, 11.146], [0.728, 7.141, 7.777], [2.184, 1.92, 9.316], [9.621, 7.134, 5.23], [8.644, 1.46, 8.115], [10.139, 5.967, 7.535], [3.02, 0.403, 5.468], [3.96, 3.533, 11.102], [10.277, 0.202, 12.684], [3.441, 9.58, 18.144], [9.216, 0.937, 11.607], [9.981, 7.54, 11.342], [2.269, 6.728, 15.177], [0.461, 9.756, 5.035], [6.389, 6.871, 12.185], [0.999, 1.764, 8.298], [5.869, 0.554, 13.213], [2.16, 6.698, 7.125], [0.998, 7.392, 9.311], [7.682, 2.949, 11.918], [4.944, 6.432, 6.662], [1.363, 0.512, 5.644], [8.076, 2.285, 9.475], [7.502, 8.084, 11.912], [7.773, 0.113, 7.889], [3.516, 1.003, 9.437], [8.379, 9.39, 5.719], [6.796, 4.343, 14.144], [7.14, 9.61, 6.776], [4.124, 10.233, 6.525], [3.674, 7.267, 7.297], [5.066, 9.217, 14.962], [10.28, 2.947, 6.125], [0.947, 7.091, 10.871], [9.017, 7.877, 12.569], [2.541, 9.525, 11.62], [8.887, 2.436, 10.953], [0.388, 4.361, 13.459], [0.056, 8.493, 7.182], [9.87, 8.713, 5.729], [4.595, 10.29, 13.839], [1.18, 10.365, 11.926], [3.757, 9.556, 12.655], [5.101, 3.625, 12.259], [2.445, 3.424, 11.774], [0.076, 0.959, 14.046], [9.252, 5.818, 6.178], [8.962, 2.128, 6.663], [6.986, 5.426, 11.714], [0.934, 4.138, 11.931], [9.746, 4.379, 5.534], [3.961, 7.389, 8.892], [6.796, 8.162, 7.439], [7.65, 5.815, 6.584], [4.055, 0.388, 8.019], [0.745, 3.134, 7.441], [2.135, 7.977, 11.495], [5.201, 6.639, 22.434], [8.735, 4.196, 20.085], [5.168, 0.426, 18.743], [8.735, 5.565, 18.551], [5.2, 2.755, 23.908], [6.943, 8.206, 19.839], [3.451, 4.051, 23.538], [1.645, 0.394, 18.649], [1.701, 2.756, 23.91], [6.952, 9.302, 23.535], [10.451, 0.272, 22.149], [6.951, 2.801, 21.953], [8.941, 6.706, 13.675], [5.203, 8.007, 23.906], [5.201, 10.447, 23.96], [1.646, 1.668, 20.296], [3.449, 2.8, 21.953], [1.687, 5.601, 18.433], [3.451, 9.302, 23.535], [8.653, 9.418, 19.983], [6.949, 4.051, 23.538], [10.46, 3.051, 19.805], [8.34, 0.105, 16.402], [1.734, 4.192, 19.956], [3.451, 0.273, 22.146], [10.408, 9.627, 18.202], [8.699, 6.637, 22.436], [10.454, 8.052, 21.949], [3.477, 6.849, 18.304], [8.739, 1.662, 20.279], [10.451, 9.299, 23.537], [10.428, 1.617, 18.328], [3.452, 5.524, 22.149], [1.695, 6.864, 20.221], [5.182, 1.717, 20.339], [1.7, 6.637, 22.433], [3.494, 4.38, 18.074], [6.932, 1.554, 18.477], [8.891, 5.622, 15.961], [8.701, 8.006, 23.907], [8.7, 10.448, 23.965], [6.976, 3.066, 19.829], [5.204, 4.194, 19.985], [7.41, 8.041, 15.785], [10.452, 2.799, 21.956], [8.687, 0.41, 18.586], [10.431, 8.234, 19.8], [3.462, 3.098, 19.786], [10.446, 4.39, 18.22], [5.202, 1.388, 22.435], [3.452, 8.05, 21.951], [1.701, 5.197, 23.961], [5.2, 5.197, 23.962], [5.263, 5.61, 18.487], [1.701, 1.387, 22.437], [8.702, 2.757, 23.91], [5.193, 0.268, 16.71], [7.026, 4.365, 18.247], [8.697, 5.197, 23.964], [6.95, 5.523, 22.148], [1.704, 9.39, 20.006], [6.954, 8.052, 21.95], [1.7, 8.006, 23.904], [6.953, 0.275, 22.147], [1.702, 10.447, 23.963], [3.437, 8.183, 19.801], [10.45, 4.051, 23.54], [1.774, 0.206, 16.512], [5.201, 6.865, 20.252], [8.732, 6.874, 20.276], [8.703, 1.389, 22.439], [10.449, 5.524, 22.15], [1.36, 5.741, 16.192], [3.413, 1.586, 18.441], [3.403, 5.874, 14.474], [6.086, 6.87, 13.736], [3.465, 0.637, 14.662], [5.169, 9.383, 20.058], [1.66, 2.016, 15.187], [10.282, 9.282, 15.915], [4.579, 4.191, 15.233], [6.676, 0.052, 11.333], [10.434, 6.912, 18.299], [7.013, 6.853, 18.388], [0.942, 7.07, 14.212], [6.766, 9.67, 16.299], [9.437, 9.353, 13.099], [7.11, 6.294, 15.219], [5.762, 5.755, 16.324], [6.849, 9.516, 18.167], [10.293, 5.706, 14.734], [3.507, 9.789, 16.238]]}, "structure_after_r2SCAN": {"cell_angstrom": [10.5, 10.5, 29.0], "elements": "O O O O O O Si O O O O O Si Si O O Si O O Si O O Si Si O O O Si O Si Si O O O O O Si O O O Si O O Si Si Si O Si Si Si Si Si O O Si Si O O O O O Si O O Si O O O O O O O Hf O Hf Hf O Hf Hf Hf O Hf O O O O O O O Hf Hf O Hf Hf O O O O Hf O O O Hf O O O O Hf O O O O O Hf O O O Hf Hf Hf O Hf O O O Hf Hf O O O O O O O O O O Hf Hf O O O Hf O O O O O O O Pb Pb Pb Pb O O O Ti O Ti O O Ti Ti", "tags": "11011101000011110100001111110101011001101010001011111001111110011000000121112121222212212121211121221121211211122111211112222122112212222121112211111111111111111111", "positions_angstrom": [[10.302, 3.254, 11.038], [3.16, 10.155, 10.219], [5.738, 10.232, 6.148], [4.092, 4.872, 10.149], [2.665, 8.159, 15.653], [4.402, 2.11, 10.257], [6.43, 6.566, 7.376], [1.168, 5.492, 11.117], [1.25, 0.537, 7.261], [0.655, 1.933, 5.141], [3.642, 8.702, 6.586], [6.142, 5.999, 8.898], [6.703, 4.043, 12.551], [4.811, 6.306, 9.802], [10.093, 1.204, 8.868], [5.193, 7.152, 11.124], [0.728, 7.141, 7.777], [2.188, 1.928, 9.299], [9.621, 7.134, 5.23], [8.644, 1.46, 8.115], [10.139, 5.967, 7.535], [3.02, 0.403, 5.468], [3.982, 3.519, 11.089], [10.284, 0.175, 12.637], [3.482, 9.536, 17.994], [9.227, 0.903, 11.548], [10.017, 7.52, 11.334], [2.273, 6.708, 15.021], [0.461, 9.756, 5.035], [6.412, 6.83, 12.151], [0.999, 1.764, 8.298], [5.95, 0.474, 13.145], [2.16, 6.698, 7.125], [0.99, 7.383, 9.304], [7.719, 2.93, 11.911], [4.944, 6.432, 6.662], [1.363, 0.512, 5.644], [8.092, 2.297, 9.454], [7.534, 8.035, 11.868], [7.773, 0.113, 7.889], [3.512, 1.001, 9.435], [8.379, 9.39, 5.719], [6.837, 4.324, 14.112], [7.14, 9.61, 6.776], [4.124, 10.233, 6.525], [3.674, 7.267, 7.297], [5.06, 9.152, 14.861], [10.28, 2.947, 6.125], [0.974, 7.053, 10.866], [9.042, 7.849, 12.552], [2.551, 9.48, 11.57], [8.905, 2.42, 10.94], [0.407, 4.303, 13.416], [0.056, 8.493, 7.182], [9.87, 8.713, 5.729], [4.638, 10.255, 13.752], [1.168, 10.281, 11.872], [3.809, 9.549, 12.545], [5.132, 3.604, 12.228], [2.47, 3.394, 11.749], [0.116, 0.981, 13.952], [9.252, 5.818, 6.178], [8.962, 2.128, 6.663], [7.005, 5.392, 11.667], [0.957, 4.1, 11.899], [9.746, 4.379, 5.534], [3.961, 7.389, 8.892], [6.796, 8.162, 7.439], [7.65, 5.815, 6.584], [4.055, 0.388, 8.019], [0.745, 3.134, 7.441], [2.192, 7.919, 11.45], [5.225, 6.617, 22.296], [8.761, 4.171, 19.957], [5.198, 0.401, 18.604], [8.758, 5.536, 18.437], [5.224, 2.733, 23.769], [6.97, 8.187, 19.708], [3.474, 4.029, 23.399], [1.674, 0.373, 18.524], [1.725, 2.734, 23.771], [6.976, 9.28, 23.396], [10.475, 0.25, 22.01], [6.974, 2.779, 21.814], [8.947, 6.671, 13.636], [5.227, 7.985, 23.767], [5.224, 10.426, 23.821], [1.678, 1.651, 20.149], [3.473, 2.778, 21.814], [1.71, 5.581, 18.331], [3.475, 9.28, 23.396], [8.671, 9.401, 19.839], [6.972, 4.029, 23.399], [10.487, 3.028, 19.672], [8.386, 0.067, 16.282], [1.771, 4.176, 19.826], [3.475, 0.251, 22.007], [10.442, 9.603, 18.082], [8.723, 6.616, 22.297], [10.478, 8.03, 21.81], [3.494, 6.825, 18.178], [8.768, 1.644, 20.13], [10.475, 9.277, 23.398], [10.462, 1.594, 18.182], [3.476, 5.502, 22.01], [1.711, 6.844, 20.079], [5.204, 1.694, 20.186], [1.724, 6.615, 22.294], [3.524, 4.346, 17.916], [6.96, 1.522, 18.335], [8.898, 5.593, 15.902], [8.725, 7.984, 23.768], [8.724, 10.426, 23.826], [6.999, 3.036, 19.696], [5.22, 4.174, 19.859], [7.451, 8.022, 15.669], [10.476, 2.777, 21.817], [8.719, 0.397, 18.457], [10.455, 8.207, 19.674], [3.489, 3.064, 19.648], [10.478, 4.366, 18.095], [5.226, 1.366, 22.296], [3.476, 8.029, 21.812], [1.724, 5.175, 23.822], [5.224, 5.175, 23.823], [5.287, 5.592, 18.388], [1.725, 1.366, 22.298], [8.726, 2.735, 23.772], [5.222, 0.259, 16.555], [7.048, 4.337, 18.126], [8.721, 5.175, 23.825], [6.973, 5.502, 22.009], [1.742, 9.371, 19.869], [6.978, 8.03, 21.811], [1.724, 7.984, 23.766], [6.977, 0.254, 22.009], [1.726, 10.425, 23.824], [3.466, 8.163, 19.674], [10.474, 4.029, 23.401], [1.797, 0.168, 16.379], [5.227, 6.848, 20.11], [8.763, 6.858, 20.137], [8.727, 1.367, 22.3], [10.472, 5.502, 22.011], [1.341, 5.742, 16.046], [3.438, 1.552, 18.289], [3.403, 5.811, 14.367], [6.088, 6.832, 13.688], [3.506, 0.622, 14.54], [5.191, 9.367, 19.924], [1.698, 2.014, 15.118], [10.32, 9.206, 15.852], [4.58, 4.158, 15.22], [6.77, -0.105, 11.295], [10.458, 6.9, 18.156], [7.046, 6.832, 18.26], [0.951, 7.018, 14.046], [6.807, 9.66, 16.177], [9.415, 9.346, 13.061], [7.138, 6.268, 15.167], [5.763, 5.751, 16.238], [6.859, 9.483, 18.026], [10.316, 5.664, 14.691], [3.529, 9.758, 16.118]]}, "run_times": ["melt and quench of 2 cells with the learned potential PET-MAD, 64 runs (164 atoms): 3,334 to 6,077 s each on 4 vCPUs (AMD EPYC).", "r²SCAN relaxation, 127 runs (164 atoms): 115 to 1,108 s each on 16 vCPUs (AMD EPYC, Intel Xeon).", "HSE06 single point, 4 runs (164 atoms): 477 to 693 s each on 16 vCPUs (AMD EPYC)."]}